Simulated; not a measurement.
{"material": "Rh(001) on TiSi(210) (FeB structure)", "family": "metal films on ceramics with which they would react", "design": {"metal": "Rh(001)", "substrate": "TiSi(210)"}, "interface": "Rh(001) on TiSi(210) (FeB structure)", "metal_structure": "fcc", "model": "A clean film on a clean face, at 0 K. It is strained to a common cell with at least six of its atoms to a layer, and never to a smaller one or a multiple of that, even where the two lattices match, so it usually meets the face at many different sites. The work of adhesion is the work to part them, or twice the metal's surface energy if that is less. The contact angle follows from it by the Young–Dupré equation.", "method": "r²SCAN+rVV10 with PAW at 450 eV, in the DFT code. The learned potential PET-MAD searched for the face's reconstruction and the film's placing, and DFT relaxed the lowest that it found, with the ceramic's lower half held and the film's outer layers rigid. There is no dipole correction. Each material's crystal and surface energy, and an insulator's band edges, were calculated once beforehand, and aren't among this design's timed runs.", "check_against_measurements": {"summary": "This method failed its check. On 45 pairs that would react, changes in the work of adhesion were 1.3 J/m² from those of liquid drops, mostly read at second hand, where 0.45 was allowed and predicting none gives 0.94. Under half of the large changes had the right sign. The drops' works were divided by 0.78, for temperature. A real drop lies on the products of its reaction, while this film lies on the unreacted crystal. The angle was not scored, and the height and any barrier are unchecked.", "properties": {}}, "work_of_adhesion_J_per_m2": 5.06, "work_to_part_J_per_m2": 5.06, "work_to_part_before_sides_relax_J_per_m2": 5.63, "work_to_part_by_PET_MAD_J_per_m2": 4.43, "given_back_as_sides_relax_J_per_m2": {"film": 0.33, "ceramic": 0.24}, "contact_angle_degrees": 50, "metal_surface_energy_J_per_m2": 3.08, "ceramic_surface_energy_mean_of_both_faces_J_per_m2": 1.82, "first_layer_above_highest_ceramic_atom_angstrom": 1.4, "first_layer_to_nearest_ceramic_atom": {"Rh–Si": {"least_angstrom": 2.18, "mean_angstrom": 2.37, "film_atoms": 13, "film_atoms_near_the_least": 13, "near_means_within_angstrom": 0.35}, "Rh–Ti": {"least_angstrom": 2.35, "mean_angstrom": 2.56, "film_atoms": 13, "film_atoms_near_the_least": 10, "near_means_within_angstrom": 0.35}}, "in_the_top_angstrom_of_a_cell_of_the_bare_face": "4 Si and 4 Ti", "area_angstrom2": 97.0, "film_principal_strains": [0.0316, 0.0079], "angle_as_laid_between_film_shortest_in_plane_bond_and_face_shortest_repeat_degrees": 33.1, "k_mesh": [3, 3, 1], "crystals": ["TiSi is indexed in Pnma, with a = 6.490 Å, b = 3.627 Å, c = 4.982 Å, as DFT relaxed it. It started from the Materials Project's entry mp-7092, which PET-MAD relaxed first."], "structure_relaxed_by_PET_MAD": {"cell_angstrom": [[-9.734, 0.0, 0.0], [0.0, -9.964, 0.0], [0.0, 0.0, 26.554]], "elements": ["Si", "Si", "Si", "Si", "Ti", "Ti", "Ti", "Ti", "Ti", "Ti", "Ti", "Ti", "Si", "Si", "Si", "Si", "Si", "Si", "Si", "Si", "Ti", "Ti", "Ti", "Ti", "Ti", "Ti", "Ti", "Ti", "Si", "Si", "Si", "Si", "Si", "Si", "Si", "Si", "Ti", "Ti", "Ti", "Ti", "Ti", "Ti", "Ti", "Ti", "Si", "Si", "Si", "Si", "Si", "Si", "Si", "Si", "Ti", "Ti", "Ti", "Ti", "Ti", "Ti", "Ti", "Ti", "Si", "Si", "Si", "Si", "Rh", "Rh", "Rh", "Rh", "Rh", "Rh", "Rh", "Rh", "Rh", "Rh", "Rh", "Rh", "Rh", "Rh", "Rh", "Rh", "Rh", "Rh", "Rh", "Rh", "Rh", "Rh", "Rh", "Rh", "Rh", "Rh", "Rh", "Rh", "Rh", "Rh", "Rh", "Rh", "Rh", "Rh", "Rh", "Rh", "Rh", "Rh", "Rh", "Rh", "Rh", "Rh", "Rh", "Rh", "Rh", "Rh", "Rh", "Rh", "Rh", "Rh", "Rh", "Rh"], "positions_angstrom": [[-8.055, -4.233, 5.5], [-8.055, -9.215, 5.5], [-3.188, -3.242, 5.5], [-3.188, -8.224, 5.5], [-5.55, -4.381, 5.908], [-5.55, -9.362, 5.908], [-0.683, -3.094, 5.908], [-0.683, -8.076, 5.908], [-7.527, -1.845, 6.324], [-7.527, -6.827, 6.324], [-2.659, -0.648, 6.324], [-2.659, -5.629, 6.324], [-0.09, -0.666, 6.177], [-0.09, -5.647, 6.177], [-4.957, -1.827, 6.176], [-4.957, -6.809, 6.176], [-1.02, -4.307, 8.049], [-1.02, -9.289, 8.049], [-5.888, -3.167, 8.049], [-5.888, -8.148, 8.049], [-3.328, -3.128, 8.169], [-3.328, -8.11, 8.169], [-8.194, -4.345, 8.169], [-8.194, -9.326, 8.169], [-0.454, -1.851, 8.676], [-0.454, -6.833, 8.676], [-5.322, -0.64, 8.676], [-5.322, -5.622, 8.676], [-2.758, -0.722, 8.822], [-2.758, -5.704, 8.822], [-7.625, -1.769, 8.822], [-7.625, -6.751, 8.822], [-8.535, -3.239, 10.44], [-8.539, -8.228, 10.47], [-3.665, -4.234, 10.484], [-3.697, -9.218, 10.428], [-5.983, -3.107, 10.624], [-6.006, -8.112, 10.66], [-1.123, -4.352, 10.615], [-1.128, -9.322, 10.606], [-3.096, -1.83, 11.178], [-3.085, -6.836, 11.17], [-7.962, -0.654, 11.235], [-7.947, -5.632, 11.153], [-5.423, -0.668, 11.286], [-5.386, -5.664, 11.216], [-0.53, -1.804, 11.168], [-0.526, -6.763, 11.228], [-1.436, -3.158, 12.921], [-1.401, -8.159, 12.969], [-6.331, -4.266, 12.937], [-6.284, -9.278, 13.234], [-8.657, -3.134, 12.993], [-8.578, -8.084, 13.053], [-3.726, -4.376, 13.129], [-3.722, -9.365, 12.946], [-5.673, -1.942, 13.488], [-5.723, -6.77, 13.441], [-0.801, -0.555, 13.294], [-0.964, -5.577, 13.461], [-3.028, -1.728, 13.778], [-3.216, -6.998, 13.738], [-8.096, -0.803, 13.961], [-8.088, -5.63, 13.708], [-8.642, -8.974, 15.428], [-10.07, -11.339, 15.455], [-7.778, -2.832, 15.326], [-9.392, -5.072, 15.489], [-10.861, -7.456, 15.242], [-12.334, -9.783, 15.26], [-13.972, -12.095, 15.589], [-11.632, -3.551, 15.216], [-13.113, -5.729, 15.511], [-14.522, -8.212, 15.259], [-6.287, -10.412, 15.419], [-15.389, -4.423, 15.189], [-7.126, -6.76, 15.486], [-6.731, -8.569, 17.338], [-8.218, -10.903, 17.319], [-6.035, -2.476, 17.37], [-7.452, -4.743, 17.311], [-9.047, -7.057, 17.324], [-10.494, -9.363, 17.289], [-11.959, -11.646, 17.312], [-9.735, -3.24, 17.318], [-11.253, -5.514, 17.312], [-12.718, -7.84, 17.264], [-14.204, -10.102, 17.335], [-13.498, -3.957, 17.353], [-14.974, -6.277, 17.292], [-8.616, -8.968, 19.16], [-10.114, -11.267, 19.16], [-7.868, -2.836, 19.16], [-9.365, -5.136, 19.16], [-10.863, -7.435, 19.16], [-12.36, -9.734, 19.16], [-13.858, -12.033, 19.16], [-11.611, -3.603, 19.16], [-13.109, -5.902, 19.16], [-14.607, -8.201, 19.16], [-6.37, -10.5, 19.16], [-15.355, -4.369, 19.16], [-7.119, -6.668, 19.16], [-6.744, -8.584, 21.054], [-8.242, -10.884, 21.054], [-5.996, -2.453, 21.054], [-7.493, -4.752, 21.054], [-8.991, -7.052, 21.054], [-10.488, -9.351, 21.054], [-11.986, -11.65, 21.054], [-9.74, -3.219, 21.054], [-11.237, -5.519, 21.054], [-12.735, -7.818, 21.054], [-14.232, -10.117, 21.054], [-13.484, -3.986, 21.054], [-14.981, -6.285, 21.054]]}, "structure_relaxed_by_DFT": {"cell_angstrom": [[-9.734, 0.0, 0.0], [0.0, -9.964, 0.0], [0.0, 0.0, 26.554]], "elements": ["Si", "Si", "Si", "Si", "Ti", "Ti", "Ti", "Ti", "Ti", "Ti", "Ti", "Ti", "Si", "Si", "Si", "Si", "Si", "Si", "Si", "Si", "Ti", "Ti", "Ti", "Ti", "Ti", "Ti", "Ti", "Ti", "Si", "Si", "Si", "Si", "Si", "Si", "Si", "Si", "Ti", "Ti", "Ti", "Ti", "Ti", "Ti", "Ti", "Ti", "Si", "Si", "Si", "Si", "Si", "Si", "Si", "Si", "Ti", "Ti", "Ti", "Ti", "Ti", "Ti", "Ti", "Ti", "Si", "Si", "Si", "Si", "Rh", "Rh", "Rh", "Rh", "Rh", "Rh", "Rh", "Rh", "Rh", "Rh", "Rh", "Rh", "Rh", "Rh", "Rh", "Rh", "Rh", "Rh", "Rh", "Rh", "Rh", "Rh", "Rh", "Rh", "Rh", "Rh", "Rh", "Rh", "Rh", "Rh", "Rh", "Rh", "Rh", "Rh", "Rh", "Rh", "Rh", "Rh", "Rh", "Rh", "Rh", "Rh", "Rh", "Rh", "Rh", "Rh", "Rh", "Rh", "Rh", "Rh", "Rh", "Rh"], "positions_angstrom": [[-8.055, -4.233, 5.5], [-8.055, -9.215, 5.5], [-3.188, -3.242, 5.5], [-3.188, -8.224, 5.5], [-5.55, -4.381, 5.908], [-5.55, -9.362, 5.908], [-0.683, -3.094, 5.908], [-0.683, -8.076, 5.908], [-7.527, -1.845, 6.324], [-7.527, -6.827, 6.324], [-2.659, -0.648, 6.324], [-2.659, -5.629, 6.324], [-0.09, -0.666, 6.177], [-0.09, -5.647, 6.177], [-4.957, -1.827, 6.176], [-4.957, -6.809, 6.176], [-1.02, -4.307, 8.049], [-1.02, -9.289, 8.049], [-5.888, -3.167, 8.049], [-5.888, -8.148, 8.049], [-3.328, -3.128, 8.169], [-3.328, -8.11, 8.169], [-8.194, -4.345, 8.169], [-8.194, -9.326, 8.169], [-0.454, -1.851, 8.676], [-0.454, -6.833, 8.676], [-5.322, -0.64, 8.676], [-5.322, -5.622, 8.676], [-2.758, -0.722, 8.822], [-2.758, -5.704, 8.822], [-7.625, -1.769, 8.822], [-7.625, -6.751, 8.822], [-8.55, -3.231, 10.441], [-8.554, -8.22, 10.464], [-3.684, -4.245, 10.474], [-3.714, -9.231, 10.435], [-6.0, -3.112, 10.627], [-6.022, -8.116, 10.676], [-1.139, -4.353, 10.604], [-1.149, -9.32, 10.608], [-3.13, -1.834, 11.161], [-3.109, -6.837, 11.153], [-7.986, -0.652, 11.225], [-7.981, -5.628, 11.137], [-5.447, -0.678, 11.28], [-5.41, -5.669, 11.199], [-0.549, -1.795, 11.15], [-0.548, -6.76, 11.209], [-1.49, -3.17, 12.829], [-1.461, -8.163, 12.897], [-6.389, -4.272, 12.891], [-6.322, -9.269, 13.188], [-8.712, -3.126, 12.991], [-8.645, -8.1, 13.046], [-3.781, -4.396, 13.104], [-3.768, -9.39, 12.961], [-5.699, -1.97, 13.449], [-5.773, -6.751, 13.406], [-0.826, -0.553, 13.257], [-1.021, -5.577, 13.421], [-3.037, -1.746, 13.738], [-3.258, -7.009, 13.713], [-8.129, -0.822, 13.936], [-8.14, -5.644, 13.661], [-8.624, -8.952, 15.38], [-10.103, -11.291, 15.423], [-7.833, -2.863, 15.294], [-9.416, -5.107, 15.458], [-10.885, -7.479, 15.161], [-12.408, -9.751, 15.232], [-13.966, -12.067, 15.553], [-11.624, -3.568, 15.129], [-13.135, -5.754, 15.491], [-14.606, -8.178, 15.255], [-6.293, -10.425, 15.346], [-15.383, -4.378, 15.129], [-7.137, -6.727, 15.458], [-6.745, -8.566, 17.281], [-8.226, -10.904, 17.257], [-6.033, -2.473, 17.305], [-7.473, -4.726, 17.263], [-9.064, -7.068, 17.266], [-10.504, -9.358, 17.244], [-11.962, -11.643, 17.263], [-9.745, -3.234, 17.259], [-11.266, -5.5, 17.273], [-12.729, -7.842, 17.211], [-14.231, -10.097, 17.288], [-13.508, -3.955, 17.296], [-14.993, -6.26, 17.27], [-8.625, -8.966, 19.101], [-10.122, -11.265, 19.101], [-7.876, -2.835, 19.101], [-9.374, -5.134, 19.101], [-10.871, -7.433, 19.101], [-12.369, -9.732, 19.101], [-13.866, -12.032, 19.101], [-11.62, -3.601, 19.101], [-13.118, -5.9, 19.101], [-14.615, -8.2, 19.101], [-6.378, -10.499, 19.101], [-15.364, -4.367, 19.101], [-7.127, -6.667, 19.101], [-6.753, -8.583, 20.995], [-8.25, -10.882, 20.995], [-6.004, -2.451, 20.995], [-7.502, -4.751, 20.995], [-8.999, -7.05, 20.995], [-10.497, -9.349, 20.995], [-11.994, -11.648, 20.995], [-9.748, -3.218, 20.995], [-11.246, -5.517, 20.995], [-12.743, -7.816, 20.995], [-14.241, -10.116, 20.995], [-13.492, -3.984, 20.995], [-14.99, -6.284, 20.995]]}, "notes_on_the_results": {"warnings": ["The ceramic itself would cleave for less than the work of adhesion, at 3.64 J/m².", "By PET-MAD's energies of known phases, these two would react, by 0.52 eV an atom. This is their contact before any new phase has grown."]}, "run_times": ["search of a film's placings with PET-MAD (116 atoms): 109 s on 16 vCPUs (AMD EPYC).", "r²SCAN+rVV10 relaxation of a slab, 5 runs (52 to 116 atoms): 33 to 1,016 s each on 16 vCPUs (Intel Xeon)."]}